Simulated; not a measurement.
{"formula": "Ba2Au4Ge3Sb", "space_group": "P-4m2", "property": "Mössbauer parameters", "of": {"nucleus": "197Au"}, "method": {"name": "r²SCAN", "program": "dft", "known_error": "Those of linear gold(I) were 11 to 38% too small, and those of square-planar gold(III) up to 1.9 mm/s off, most of all where the measured one is near zero."}, "notes": ["Spin–orbit coupling is left out, which can move the gradients at and beside Au and Sb. In our tests it moved some heavy elements' by next to nothing, and Bi's in Bi₂Se₃ by over half.", "The line was fitted to shifts from −1.47 to +2.45 mm/s, so one outside that range may be further off."], "caution": "Some of these results are doubtful; see the notes after them.", "structure": {"cell": {"a": 4.688, "c": 10.833}, "sites": [["Ba", "2g", 0, 0.5, 0.241], ["Au", "1a", 0, 0, 0], ["Au", "1b", 0.5, 0.5, 0], ["Au", "2g", 0, 0.5, 0.6395], ["Ge", "1c", 0.5, 0.5, 0.5], ["Ge", "2g", 0, 0.5, 0.8791], ["Sb", "1d", 0, 0, 0.5]], "relaxed_in": "r²SCAN", "starting_structure": "a calculated one from the Alexandria database"}, "values": {"sites": {"Au1": {"isomer_shift_mm_per_s": null, "quadrupole_splitting_mm_per_s": -0.26, "Vzz_1e21_V_per_m2": -2.42, "asymmetry": 0, "Vzz_axis": "along c"}, "Au2": {"isomer_shift_mm_per_s": null, "quadrupole_splitting_mm_per_s": -0.32, "Vzz_1e21_V_per_m2": -3.05, "asymmetry": 0, "Vzz_axis": "along c"}, "Au3": {"isomer_shift_mm_per_s": null, "quadrupole_splitting_mm_per_s": -0.83, "Vzz_1e21_V_per_m2": -7.5, "asymmetry": 0.49, "Vzz_axis": "along c (towards a neighbouring Ge)"}}}, "ground_state": {"method": "r²SCAN", "program": "dft", "energy_above_hull_meV_per_atom": 70, "magnetic_order": "none"}, "notes_on_the_results": {"notes": ["The parameters are for atoms at rest. Velocities are for the γ ray of 77.3 keV. The splitting has the sign of eQVzz, for the ground level's tabulated quadrupole moment Q of +547 mb (Stone, IAEA, INDC(NDS)-0833, 2021). A site's number counts its element's sites in the structure's order.", "At Au1 the isomer shift comes out as +2.72 mm/s.", "At Au1, a coarser mesh of k-points changes the quadrupole splitting by 0.02 mm/s.", "At Au2 the isomer shift comes out as +2.68 mm/s.", "At Au3 the isomer shift comes out as +3.22 mm/s.", "By Löwdin's projections in the DFT code, Au1's d orbitals hold 9.61 electrons, and dxy + dx²−y² − (dxz + dyz)/2 − dz² is +0.01, with z along the axis of Vzz; Au2's d orbitals hold 9.61 electrons, and dxy + dx²−y² − (dxz + dyz)/2 − dz² is 0.00, with z along the axis of Vzz; Au3's d orbitals hold 9.59 electrons, and dxy + dx²−y² − (dxz + dyz)/2 − dz² is +0.01, with z along the axis of Vzz. These counts move charge from anions to cations, so they compare only between sites with like neighbours, and to about 0.03 electron. A positive imbalance makes Vzz more positive, but uneven p orbitals, which aren't counted, often outweigh it.", "The isomer shift is against a source in Pt, from the density at the nucleus by a straight line that is fitted to the measured shifts of 12 sites. It misses those by nearly a fifth of their range, so the shift isn't given as a value."]}, "run_times": {"this_property": ["r²SCAN single point with electric field gradients (10 atoms, 1,620 k-points): 2.5 min on 4 vCPUs (Intel Xeon).", "r²SCAN single point with electric field gradients on a coarser k-mesh as a check (10 atoms, 768 k-points): 61 s on 4 vCPUs (Intel Xeon).", "r²SCAN single point (10 atoms, 384 k-points): 51 s on 4 vCPUs (AMD EPYC).", "Together these used 18 vCPU-minutes."]}}